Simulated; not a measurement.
{"formula": "VMo3Rh6", "space_group": "P2_1/m", "property": "electric field gradients and quadrupole couplings", "method": {"name": "r²SCAN", "program": "dft", "known_error": "In our tests on 74 crystals, none a known magnet or with a U, 83 quadrupole couplings lay typically 10% from the measured ones, but small ones can be far off, and in four salts with nearly degenerate d orbitals Fe's Mössbauer splittings were mostly 1.6 to 3 times too large."}, "notes": ["The gradients are for atoms at rest. Vzz is the tensor's principal value of largest size. A coupling is the size of eQVzz/h, for the isotope's tabulated quadrupole moment Q (Stone, IAEA, INDC(NDS)-0833, 2021). A site's number counts its element's sites in the structure's order.", "The gradients are those of the magnetic state, whose order, uneven filling of the orbitals or slight distortion can give a site a gradient or an asymmetry that the structure's symmetry forbids. Where it makes a site's atoms differ, the largest is given. An NQR line leaves out the hyperfine field of that order, which would split it.", "The remaining notes are on the crystal's structure and ground state.", "r²SCAN can give a metal moments that are too large, or that the real one lacks, and can choose the wrong order."], "caution": "Some of these results are doubtful; see the notes after them.", "values": {"sites": {"V": {"Vzz_1e21_V_per_m2": 0.83, "asymmetry": 0.71, "Vzz_axis": "at 80° to its shortest bond (to Mo)", "isotope": "51V", "quadrupole_coupling_size_MHz": 1.05, "highest_NQR_line_MHz": 0.212}, "Mo1": {"Vzz_1e21_V_per_m2": -3.68, "asymmetry": 0.67, "isotope": "95Mo", "quadrupole_coupling_size_MHz": 1.96, "highest_NQR_line_MHz": 0.547}, "Mo2": {"Vzz_1e21_V_per_m2": -2.19, "asymmetry": 0.44, "isotope": "95Mo", "quadrupole_coupling_size_MHz": 1.17, "highest_NQR_line_MHz": 0.338}, "Mo3": {"Vzz_1e21_V_per_m2": -4.36, "asymmetry": 0.55, "isotope": "95Mo", "quadrupole_coupling_size_MHz": 2.32, "highest_NQR_line_MHz": 0.662}, "Rh1": {"Vzz_1e21_V_per_m2": -1.63, "asymmetry": 0.81}, "Rh2": {"Vzz_1e21_V_per_m2": 3.12, "asymmetry": 0.4}, "Rh3": {"Vzz_1e21_V_per_m2": -2.72, "asymmetry": 0.58}, "Rh4": {"Vzz_1e21_V_per_m2": -3.06, "asymmetry": 0.95}, "Rh5": {"Vzz_1e21_V_per_m2": 1.93, "asymmetry": 0.43}, "Rh6": {"Vzz_1e21_V_per_m2": 2.29, "asymmetry": 0.21}}}, "structure": {"cell": {"a": 7.228, "b": 4.36, "c": 9.442, "beta": 108.55}, "sites": [["V", "2e", 0.0969, 0.25, 0.0715], ["Mo", "2e", 0.3048, 0.25, 0.8701], ["Mo", "2e", 0.702, 0.25, 0.4673], ["Mo", "2e", 0.9026, 0.25, 0.2643], ["Rh", "2e", 0.103, 0.25, 0.5676], ["Rh", "2e", 0.3008, 0.25, 0.3653], ["Rh", "2e", 0.4988, 0.25, 0.1691], ["Rh", "2e", 0.5001, 0.25, 0.6685], ["Rh", "2e", 0.7068, 0.25, 0.9676], ["Rh", "2e", 0.9044, 0.25, 0.7707]], "relaxed_in": "r²SCAN", "starting_structure": "a calculated one from the Alexandria database"}, "ground_state": {"method": "r²SCAN", "program": "dft", "energy_above_hull_meV_per_atom": 19, "magnetic_order": "ferromagnetic", "kind_of_order_is_decided_in_this_method": false}, "notes_on_the_results": {"notes": ["By Löwdin's projections, V's d orbitals hold 3.82 electrons, and dxy + dx²−y² − (dxz + dyz)/2 − dz² is +0.06, with z along the axis of Vzz. These counts move charge from anions to cations, so they compare only between sites with like neighbours, and to about 0.03 electron. A positive imbalance makes Vzz more positive, but uneven p orbitals, which aren't counted, often outweigh it.", "At Mo1, Mo2, Mo3, Rh1, Rh2, Rh3, Rh4, Rh5 and Rh6, a coarser mesh of k-points may change the gradient by up to a quarter, or by 0.04 × 10²¹ V/m² where it is small.", "Where the asymmetry is near 1, Vzz's sign and axis say little.", "The remaining notes are on the crystal's structure and ground state.", "The magnetic order is undecided, since the lowest states are too close to rank with confidence."]}, "run_times": {"this_property": ["r²SCAN single point with electric field gradients, 2 runs (20 atoms, spin-polarised): 2.7 min (320 k-points) and 3.8 min (700 k-points) on 16 vCPUs.", "r²SCAN single point (20 atoms, 336 k-points, spin-polarised): 4.9 min on 16 vCPUs (Intel Xeon).", "Together these used 3.0 vCPU-hours."]}}